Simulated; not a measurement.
{"formula": "Y2RhAl", "space_group": "P2_1/m", "property": "electric field gradients and quadrupole couplings", "method": {"name": "r²SCAN", "program": "dft", "known_error": "In our tests on 74 crystals, 83 quadrupole couplings of various elements lay typically 10% from the measured ones, and within 25% four times in five, though small ones can be far off."}, "notes": ["The gradients are for atoms at rest. Vzz is the tensor's principal value of largest size. A coupling is the size of eQVzz/h, for the isotope's tabulated quadrupole moment Q (Stone, IAEA, INDC(NDS)-0833, 2021). A site's number counts its element's sites in the structure's order."], "caution": "Some of these results are doubtful; see the notes after them.", "structure": {"cell": {"a": 6.101, "b": 3.761, "c": 8.61, "beta": 108.67}, "sites": [["Y", "2e", 0.1934, 0.25, 0.4049], ["Y", "2e", 0.7336, 0.25, 0.9466], ["Rh", "2e", 0.1198, 0.25, 0.791], ["Al", "2e", 0.6477, 0.25, 0.2854]], "relaxed_in": "r²SCAN", "starting_structure": "a calculated one from the Alexandria database"}, "values": {"sites": {"Y1": {"Vzz_1e21_V_per_m2": -1.72, "asymmetry": 0.86}, "Y2": {"Vzz_1e21_V_per_m2": -1.61, "asymmetry": 0.26}, "Rh": {"Vzz_1e21_V_per_m2": -11.7, "asymmetry": 0.44}, "Al": {"Vzz_1e21_V_per_m2": -1.07, "asymmetry": 0.94, "Vzz_axis": "at 47° to its shortest bond (to Rh)", "isotope": "27Al", "quadrupole_coupling_size_MHz": 3.78, "highest_NQR_line_MHz": 1.01}}}, "ground_state": {"method": "r²SCAN", "program": "dft", "energy_above_hull_meV_per_atom": 70, "magnetic_order": "none"}, "notes_on_the_results": {"notes": ["By Löwdin's projections, Al's p orbital along the axis of Vzz holds 0.86 electrons, and the two across it 0.80 each on average. These counts move charge from anions to cations, so they compare only between sites with like neighbours, and to about 0.03 electron. In our tests an imbalance of under 0.2 electron followed the gradient poorly.", "At Y1, Y2 and Rh, a coarser mesh of k-points may change the gradient by up to a quarter, or by 0.04 × 10²¹ V/m² where it is small.", "Where the asymmetry is near 1, Vzz's sign and axis say little."]}, "run_times": {"this_property": ["r²SCAN single point with electric field gradients, 2 runs (8 atoms): 17 s (1,056 k-points) and 24 s (2,100 k-points) on 16 vCPUs (AMD EPYC).", "r²SCAN single point (8 atoms, 486 k-points): 10 s on 16 vCPUs (AMD EPYC).", "Together these used 14 vCPU-minutes."]}}